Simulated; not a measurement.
{"material": "amorphous Y₀.₈Si₀.₂O₁.₆ on InGaSb₂", "family": "amorphous insulators on silicon, germanium and other cubic channels", "design": {"channel": "InGaSb2", "host": "Y", "guest": "Si", "share": 0.2, "nitrogen": 0}, "what": "one periodic stack of amorphous Y₀.₈Si₀.₂O₁.₆ and InGaSb₂(001), with two interfaces", "formula": "Ga24In24Y52O116Sb40Si13", "method": "A stack is periodic, with two abrupt interfaces on InGaSb₂(001), and has no native oxide, interlayer, hydrogen or fixed charge. Both of the channel's faces end in Ga and In. The insulator has just enough extra anions to take the electrons of the faces' cut bonds. The channel is an unstrained, ordered cell of eight atoms, and not a random alloy. The insulator was melted and quenched between the faces by the learned potential PET-MAD, with every mass set to 25 u, under restraints that keep the channel whole, its back bonds free of anions, the anions apart and the film unpolarised. Then r²SCAN relaxed it for up to about eight steps at one k-point, with the channel's inner planes held, and lined up the two sides by the potentials at their atoms. The insulator's edges are medians over 6 cells of the glass alone, which PET-MAD quenched and r²SCAN relaxed. They are from PBE0 with 1/ε∞ of exact exchange, in one snapshot of PET-MAD's zero-point and 300 K vibrations. The channel's edges are HSE06's at r²SCAN's lattice, with the valence edge raised as spin–orbit coupling raises r²SCAN's. The code is our DFT code, but for the channel's lattice and spin–orbit shift and the glass's ε∞, which are VASP's.", "check_against_measurements": {"summary": "This method failed its check, against internal photoemission from one group on 12 channels and photoemission from seven groups on silicon. Between channels, a change in the insulator's conduction edge over the channel's valence edge was 0.68 eV off (root mean square), where 0.5 was allowed and predicting no change gives 0.70. A change of insulator was 0.69 eV off for electrons, against 0.64, and 0.87 for holes, against 0.92. Without silica, both were about twice as far off as predicting no change. Against internal photoemission, the conduction edges of insulators other than silica lay 0.5 eV too low on silicon, on average, and 0.5 eV too high on germanium. Barriers for holes were 0.7 eV too high on average, and Al₂O₃'s and HfO₂'s on silicon 0.9 to 2.3 eV too high. Nine of the alloy channels weren't compared, SiGe among them. The channel's gap, which the barrier for electrons subtracts, is unchecked, as are the density, the permittivity and the bonds.", "properties": {}}, "caveats": ["The potential feels no long-range field, and it sets where the ions near the interface end up, and so the interface's dipole. Melting eight pairs again in r²SCAN moved their mean barriers by up to 0.7 eV, and the standard errors leave that out.", "A stack has a gap if r²SCAN gives it over 0.3 eV at its one k-point. The others are averaged in, and the mean is unsound if they are the majority.", "By our own rule, a cell is partly crystallised if its cations' strongest Bragg peak is over half a perfect crystal's. Glassy ones have 0.15 to 0.4 of it, and some lie between.", "The hybrid's gaps of these glasses can miss those of real films by about 2 eV either way. Silica's is 9.9 eV against a measured 8.9 (Afanas'ev and Stesmans, 2000)."], "caution": "Some of these results are doubtful; see the notes after them.", "this_stack": {"electron_barrier_ev": 2.96, "hole_barrier_ev": 3.19, "r2scan_gap_at_one_k_point_ev": 1.023}, "mean_of_all_stacks": {"electron_barrier_ev": 3.152, "hole_barrier_ev": 2.999, "percent_with_a_gap": 100.0}, "partly_crystallised": false, "strongest_bragg_peak_of_the_cations": 0.178, "mean_atom_of_the_channel_faces": {"bonds_to_insulator_anions": 2.062, "bonds_to_insulator_cations": 0.0, "bonds_along_the_face": 0.0, "share_with_under_four_bonds": 0.0}, "largest_force_left_ev_angstrom": 0.073, "quench_ps": 13.8, "structure_from_learned_potential": {"lattice_angstrom": [[12.697, 0.0, 0.0], [0.0, 12.697, 0.0], [0.0, 0.0, 34.77]], "sites_fractional": [["Ga", 0.0053, 0.0291, 0.4531], ["In", 0.22, 0.2027, 0.4626], ["Ga", 0.9716, 0.4669, 0.4501], ["In", 0.245, 0.7487, 0.4652], ["Ga", 0.5257, 0.0566, 0.4636], ["In", 0.7347, 0.2581, 0.4659], ["Ga", 0.5219, 0.5248, 0.4577], ["In", 0.7248, 0.7367, 0.4549], ["Sb", 0.1229, 0.3632, 0.4139], ["Sb", 0.3829, 0.1276, 0.4123], ["Sb", 0.1104, 0.8715, 0.4153], ["Sb", 0.389, 0.6412, 0.4149], ["Sb", 0.6114, 0.3755, 0.4133], ["Sb", 0.8761, 0.1448, 0.4121], ["Sb", 0.6093, 0.89, 0.4159], ["Sb", 0.8816, 0.6264, 0.4113], ["Ga", 0.0016, 0.2526, 0.3654], ["In", 0.2495, 0.9961, 0.3675], ["Ga", 1.0, 0.7486, 0.3658], ["In", 0.2555, 0.5043, 0.3693], ["Ga", 0.4977, 0.2518, 0.3661], ["In", 0.7525, 0.0018, 0.3679], ["Ga", 0.5048, 0.7575, 0.3668], ["In", 0.7475, 0.4975, 0.3666], ["Sb", 0.1164, 0.125, 0.3195], ["Sb", 0.3836, 0.375, 0.3195], ["Sb", 0.1164, 0.625, 0.3195], ["Sb", 0.3836, 0.875, 0.3195], ["Sb", 0.6164, 0.125, 0.3195], ["Sb", 0.8836, 0.375, 0.3195], ["Sb", 0.6164, 0.625, 0.3195], ["Sb", 0.8836, 0.875, 0.3195], ["Ga", 0.0, 0.0, 0.2739], ["In", 0.25, 0.25, 0.2739], ["Ga", 0.0, 0.5, 0.2739], ["In", 0.25, 0.75, 0.2739], ["Ga", 0.5, 0.0, 0.2739], ["In", 0.75, 0.25, 0.2739], ["Ga", 0.5, 0.5, 0.2739], ["In", 0.75, 0.75, 0.2739], ["Sb", 0.1164, 0.375, 0.2282], ["Sb", 0.3836, 0.125, 0.2282], ["Sb", 0.1164, 0.875, 0.2282], ["Sb", 0.3836, 0.625, 0.2282], ["Sb", 0.6164, 0.375, 0.2282], ["Sb", 0.8836, 0.125, 0.2282], ["Sb", 0.6164, 0.875, 0.2282], ["Sb", 0.8836, 0.625, 0.2282], ["Ga", 0.0, 0.25, 0.1826], ["In", 0.25, 0.0, 0.1826], ["Ga", 0.0, 0.75, 0.1826], ["In", 0.25, 0.5, 0.1826], ["Ga", 0.5, 0.25, 0.1826], ["In", 0.75, 0.0, 0.1826], ["Ga", 0.5, 0.75, 0.1826], ["In", 0.75, 0.5, 0.1826], ["Sb", 0.1164, 0.125, 0.1369], ["Sb", 0.3836, 0.375, 0.1369], ["Sb", 0.1164, 0.625, 0.1369], ["Sb", 0.3836, 0.875, 0.1369], ["Sb", 0.6164, 0.125, 0.1369], ["Sb", 0.8836, 0.375, 0.1369], ["Sb", 0.6164, 0.625, 0.1369], ["Sb", 0.8836, 0.875, 0.1369], ["Ga", 0.0054, 0.9922, 0.0917], ["In", 0.2594, 0.2402, 0.0908], ["Ga", 0.0021, 0.497, 0.0928], ["In", 0.2493, 0.7523, 0.0898], ["Ga", 0.5001, 0.0043, 0.0878], ["In", 0.7492, 0.25, 0.0886], ["Ga", 0.5, 0.5011, 0.0913], ["In", 0.7355, 0.7675, 0.0921], ["Sb", 0.1257, 0.373, 0.0484], ["Sb", 0.3867, 0.1281, 0.0379], ["Sb", 0.1155, 0.874, 0.0425], ["Sb", 0.391, 0.6313, 0.0453], ["Sb", 0.6113, 0.3799, 0.0435], ["Sb", 0.8938, 0.1154, 0.0448], ["Sb", 0.6249, 0.8922, 0.0375], ["Sb", 0.8688, 0.6254, 0.0562], ["Ga", 0.0329, 0.2195, 0.0028], ["In", 0.2237, 0.0231, 0.9961], ["Ga", 0.0012, 0.7166, 0.0102], ["In", 0.2676, 0.4966, 0.0017], ["Ga", 0.4728, 0.2925, 0.9943], ["In", 0.7911, 0.9941, 0.9875], ["Ga", 0.5264, 0.7332, 0.9997], ["In", 0.7332, 0.5282, 0.0036], ["O", 0.7605, 0.2709, 0.5273], ["Y", 0.8365, 0.3003, 0.8168], ["O", 0.5453, 0.3891, 0.8023], ["Si", 0.0518, 0.4093, 0.8796], ["O", 0.6452, 0.482, 0.6998], ["O", 0.7214, 0.5934, 0.7716], ["Y", 0.1081, 0.1837, 0.587], ["Y", 0.5503, 0.665, 0.7466], ["Y", 0.2387, 0.7266, 0.584], ["Y", 0.0104, 0.7907, 0.8325], ["Y", 0.8779, 0.2739, 0.647], ["O", 0.8072, 0.1566, 0.8522], ["O", 0.058, 0.3653, 0.7302], ["O", 0.7917, 0.5528, 0.542], ["Y", 0.8742, 0.1269, 0.5458], ["O", 0.1033, 0.0841, 0.6459], ["O", 0.2895, 0.5981, 0.8379], ["O", 0.0831, 0.6037, 0.9969], ["O", 0.9005, 0.9926, 0.4917], ["O", 0.256, 0.4449, 0.7667], ["O", 0.5465, 0.7928, 0.8699], ["Si", 0.9273, 0.7294, 0.6894], ["Si", 0.5687, 0.2803, 0.7804], ["Y", 0.3615, 0.3952, 0.5409], ["O", 0.2412, 0.3133, 0.5889], ["O", 0.8704, 0.7289, 0.5906], ["Y", 0.7113, 0.7955, 0.5769], ["O", 0.1751, 0.914, 0.6978], ["O", 0.115, 0.6807, 0.8724], ["O", 0.9728, 0.2251, 0.7825], ["O", 0.4682, 0.4984, 0.7384], ["Y", 0.8223, 0.5024, 0.8996], ["O", 0.111, 0.6597, 0.5425], ["O", 0.0035, 0.7976, 0.6601], ["Y", 0.6494, 0.1067, 0.8285], ["Y", 0.5913, 0.0982, 0.9283], ["O", 0.8166, 0.8835, 0.9436], ["Y", 0.8766, 0.2266, 0.9149], ["Y", 0.855, 0.989, 0.8827], ["Y", 0.7275, 0.0463, 0.6405], ["O", 0.8466, 0.3383, 0.7434], ["Si", 0.139, 0.5592, 0.5151], ["O", 0.6743, 0.0105, 0.778], ["Y", 0.8002, 0.8844, 0.7703], ["O", 0.4532, 0.9649, 0.5843], ["O", 0.8752, 0.7341, 0.7951], ["Y", 0.8915, 0.3978, 0.5328], ["O", 0.4711, 0.4, 0.6741], ["O", 0.8235, 0.6632, 0.6734], ["O", 0.6302, 0.6401, 0.9807], ["O", 0.2534, 0.349, 0.6704], ["O", 0.1448, 0.8726, 0.5945], ["O", 0.1263, 0.3189, 0.8981], ["O", 0.1078, 0.9182, 0.813], ["O", 0.5009, 0.5963, 0.8098], ["O", 0.2041, 0.5937, 0.4779], ["O", 0.871, 0.8218, 0.7152], ["O", 0.6315, 0.1348, 0.4825], ["Y", 0.5222, 0.9334, 0.7605], ["O", 0.4545, 0.9697, 0.6582], ["Y", 0.8154, 0.4971, 0.7147], ["O", 0.2474, 0.1007, 0.849], ["Y", 0.7001, 0.8119, 0.6851], ["O", 0.119, 0.0595, 0.744], ["Y", 0.29, 0.371, 0.9166], ["O", 0.2957, 0.8033, 0.6439], ["O", 0.0512, 0.2991, 0.6335], ["O", 0.8936, 0.9411, 0.8225], ["O", 0.3729, 0.1264, 0.62], ["O", 0.6389, 0.6064, 0.473], ["O", 0.8171, 0.785, 0.5052], ["O", 0.6942, 0.983, 0.7], ["O", 0.8949, 0.0208, 0.7465], ["Y", 0.1329, 0.6582, 0.9357], ["O", 0.8175, 0.5716, 0.8374], ["Si", 0.2281, 0.0106, 0.7248], ["Y", 0.4473, 0.8507, 0.5349], ["Y", 0.1409, 0.9544, 0.5347], ["O", 0.4106, 0.7392, 0.5811], ["O", 0.2177, 0.6029, 0.7134], ["O", 0.2682, 0.0982, 0.6941], ["O", 0.2312, 0.0657, 0.5671], ["O", 0.486, 0.4887, 0.5084], ["Y", 0.3747, 0.3048, 0.627], ["Y", 0.3477, 0.8589, 0.9231], ["Y", 0.1387, 0.2274, 0.6842], ["O", 0.6524, 0.8706, 0.6278], ["O", 0.7633, 0.0941, 0.9386], ["O", 0.4713, 0.266, 0.5662], ["Si", 0.8386, 0.612, 0.7935], ["O", 0.0114, 0.0412, 0.5673], ["O", 0.4952, 0.7825, 0.9514], ["Y", 0.166, 0.7227, 0.6748], ["O", 0.1933, 0.4929, 0.9479], ["O", 0.5554, 0.3045, 0.7342], ["Y", 0.4666, 0.8055, 0.6357], ["Y", 0.7548, 0.1228, 0.7318], ["O", 0.7153, 0.3791, 0.8496], ["O", 0.4466, 0.785, 0.7739], ["O", 0.9616, 0.2916, 0.9651], ["O", 0.9812, 0.2591, 0.5522], ["O", 0.8879, 0.9806, 0.6454], ["Y", 0.9971, 0.9894, 0.6927], ["O", 0.5523, 0.2483, 0.9535], ["O", 0.5648, 0.1891, 0.8778], ["O", 0.9643, 0.5001, 0.5825], ["Y", 0.8182, 0.5554, 0.6121], ["Si", 0.8811, 0.7806, 0.9274], ["Y", 0.3931, 0.1935, 0.8574], ["Y", 0.9696, 0.8871, 0.6017], ["Y", 0.3805, 0.4646, 0.8077], ["O", 0.9739, 0.7441, 0.957], ["O", 0.3165, 0.8432, 0.8608], ["Y", 0.007, 0.0528, 0.7932], ["O", 0.005, 0.4977, 0.9101], ["O", 0.9365, 0.827, 0.8887], ["O", 0.4463, 0.0084, 0.5046], ["Si", 0.9634, 0.2842, 0.7402], ["O", 0.2439, 0.9886, 0.9387], ["O", 0.375, 0.3847, 0.9746], ["O", 0.1736, 0.609, 0.6258], ["O", 0.9912, 0.842, 0.5336], ["Y", 0.1641, 0.1241, 0.9087], ["O", 0.5949, 0.7604, 0.533], ["Si", 0.5472, 0.922, 0.8677], ["Y", 0.1239, 0.4514, 0.6043], ["O", 0.119, 0.0761, 0.483], ["O", 0.5475, 0.7114, 0.6833], ["O", 0.7543, 0.1863, 0.6764], ["Y", 0.3809, 0.1268, 0.5466], ["O", 0.6771, 0.4117, 0.6028], ["O", 0.4966, 0.1875, 0.7987], ["Y", 0.623, 0.6941, 0.9198], ["O", 0.1215, 0.4774, 0.8484], ["O", 0.3088, 0.2477, 0.5093], ["Y", 0.4129, 0.7299, 0.8306], ["Y", 0.6082, 0.3532, 0.9003], ["Y", 0.0068, 0.4585, 0.9719], ["O", 0.6277, 0.5378, 0.8928], ["O", 0.9159, 0.5349, 0.7695], ["O", 0.8165, 0.9377, 0.5573], ["O", 0.1053, 0.6449, 0.8015], ["O", 0.4285, 0.459, 0.5983], ["Si", 0.8794, 0.8917, 0.5191], ["O", 0.6478, 0.8092, 0.7477], ["O", 0.483, 0.9763, 0.9035], ["O", 0.273, 0.8248, 0.5194], ["Si", 0.5415, 0.4178, 0.7126], ["O", 0.964, 0.1995, 0.704], ["O", 0.3187, 0.9773, 0.7563], ["O", 0.794, 0.1755, 0.5989], ["Y", 0.0933, 0.5365, 0.7517], ["O", 0.69, 0.2341, 0.7842], ["O", 0.2595, 0.743, 0.9507], ["O", 0.3178, 0.2079, 0.9132], ["O", 0.5795, 0.1144, 0.6151], ["O", 0.8712, 0.3813, 0.4709], ["Si", 0.1609, 0.6008, 0.8402], ["O", 0.8505, 0.5133, 0.9637], ["O", 0.3849, 0.3673, 0.8625], ["O", 0.5, 0.9652, 0.8264], ["Y", 0.6191, 0.5852, 0.5354], ["Y", 0.2474, 0.9848, 0.6374], ["O", 0.8539, 0.4388, 0.6593], ["O", 0.7587, 0.3505, 0.923], ["Y", 0.5607, 0.5107, 0.6306], ["Y", 0.6463, 0.52, 0.8269], ["O", 0.0078, 0.6484, 0.7099], ["O", 0.6531, 0.6343, 0.6003], ["O", 0.1996, 0.4765, 0.5428], ["Y", 0.2694, 0.9585, 0.8184], ["O", 0.9403, 0.3557, 0.866], ["O", 0.6662, 0.9727, 0.8731], ["Y", 0.936, 0.6614, 0.5382], ["O", 0.0183, 0.517, 0.5015], ["O", 0.9868, 0.0931, 0.8981], ["Y", 0.3116, 0.4672, 0.709], ["Si", 0.4734, 0.0455, 0.6213], ["O", 0.1324, 0.148, 0.976], ["Y", 0.6453, 0.2596, 0.5766], ["O", 0.7972, 0.6886, 0.9161]]}, "structure_after_r2scan": {"lattice_angstrom": [[12.697, 0.0, 0.0], [0.0, 12.697, 0.0], [0.0, 0.0, 34.77]], "sites_fractional": [["Ga", 0.0067, 0.0266, 0.4519], ["In", 0.2194, 0.2027, 0.4618], ["Ga", 0.9699, 0.4661, 0.4494], ["In", 0.2434, 0.7469, 0.4647], ["Ga", 0.5257, 0.0542, 0.463], ["In", 0.7354, 0.256, 0.4647], ["Ga", 0.5204, 0.5235, 0.4566], ["In", 0.7233, 0.7335, 0.4549], ["Sb", 0.1216, 0.3627, 0.4138], ["Sb", 0.3826, 0.1281, 0.4122], ["Sb", 0.109, 0.8687, 0.4148], ["Sb", 0.3891, 0.6426, 0.4144], ["Sb", 0.6098, 0.374, 0.413], ["Sb", 0.8783, 0.145, 0.4118], ["Sb", 0.6098, 0.8877, 0.4159], ["Sb", 0.8809, 0.6265, 0.4114], ["Ga", 0.0022, 0.2531, 0.3646], ["In", 0.2493, 0.995, 0.368], ["Ga", 0.9983, 0.7474, 0.3653], ["In", 0.2549, 0.504, 0.3696], ["Ga", 0.4969, 0.2512, 0.3656], ["In", 0.7531, 0.0017, 0.3683], ["Ga", 0.5055, 0.7581, 0.3662], ["In", 0.7468, 0.4968, 0.3668], ["Sb", 0.1164, 0.125, 0.3195], ["Sb", 0.3836, 0.375, 0.3195], ["Sb", 0.1164, 0.625, 0.3195], ["Sb", 0.3836, 0.875, 0.3195], ["Sb", 0.6164, 0.125, 0.3195], ["Sb", 0.8836, 0.375, 0.3195], ["Sb", 0.6164, 0.625, 0.3195], ["Sb", 0.8836, 0.875, 0.3195], ["Ga", 0.0, 0.0, 0.2739], ["In", 0.25, 0.25, 0.2739], ["Ga", 0.0, 0.5, 0.2739], ["In", 0.25, 0.75, 0.2739], ["Ga", 0.5, 0.0, 0.2739], ["In", 0.75, 0.25, 0.2739], ["Ga", 0.5, 0.5, 0.2739], ["In", 0.75, 0.75, 0.2739], ["Sb", 0.1164, 0.375, 0.2282], ["Sb", 0.3836, 0.125, 0.2282], ["Sb", 0.1164, 0.875, 0.2282], ["Sb", 0.3836, 0.625, 0.2282], ["Sb", 0.6164, 0.375, 0.2282], ["Sb", 0.8836, 0.125, 0.2282], ["Sb", 0.6164, 0.875, 0.2282], ["Sb", 0.8836, 0.625, 0.2282], ["Ga", 0.0, 0.25, 0.1826], ["In", 0.25, 0.0, 0.1826], ["Ga", 0.0, 0.75, 0.1826], ["In", 0.25, 0.5, 0.1826], ["Ga", 0.5, 0.25, 0.1826], ["In", 0.75, 0.0, 0.1826], ["Ga", 0.5, 0.75, 0.1826], ["In", 0.75, 0.5, 0.1826], ["Sb", 0.1164, 0.125, 0.1369], ["Sb", 0.3836, 0.375, 0.1369], ["Sb", 0.1164, 0.625, 0.1369], ["Sb", 0.3836, 0.875, 0.1369], ["Sb", 0.6164, 0.125, 0.1369], ["Sb", 0.8836, 0.375, 0.1369], ["Sb", 0.6164, 0.625, 0.1369], ["Sb", 0.8836, 0.875, 0.1369], ["Ga", 0.0038, 0.9932, 0.0912], ["In", 0.2589, 0.2406, 0.0908], ["Ga", 0.0023, 0.4967, 0.0929], ["In", 0.2497, 0.7524, 0.0894], ["Ga", 0.5003, 0.004, 0.0876], ["In", 0.7485, 0.2497, 0.0882], ["Ga", 0.5001, 0.501, 0.0907], ["In", 0.7372, 0.7662, 0.0921], ["Sb", 0.1238, 0.3719, 0.0479], ["Sb", 0.3861, 0.1278, 0.0376], ["Sb", 0.1141, 0.8742, 0.0419], ["Sb", 0.3899, 0.6294, 0.044], ["Sb", 0.6111, 0.3794, 0.0425], ["Sb", 0.8919, 0.1158, 0.0436], ["Sb", 0.6238, 0.8902, 0.0372], ["Sb", 0.8705, 0.6242, 0.0554], ["Ga", 0.0323, 0.2202, 0.0019], ["In", 0.2223, 0.0239, 0.9955], ["Ga", 0.002, 0.7164, 0.0092], ["In", 0.2643, 0.4944, 0.0009], ["Ga", 0.4712, 0.2912, 0.9934], ["In", 0.7883, 0.9932, 0.9864], ["Ga", 0.5263, 0.7325, 0.9986], ["In", 0.7336, 0.5291, 0.0031], ["O", 0.7597, 0.2686, 0.5262], ["Y", 0.8343, 0.2996, 0.8167], ["O", 0.5434, 0.3891, 0.801], ["Si", 0.0508, 0.4092, 0.8787], ["O", 0.6433, 0.4802, 0.6981], ["O", 0.719, 0.5934, 0.7704], ["Y", 0.1056, 0.1815, 0.5862], ["Y", 0.5481, 0.6654, 0.7464], ["Y", 0.2383, 0.7254, 0.5831], ["Y", 0.008, 0.791, 0.8315], ["Y", 0.8748, 0.2742, 0.6461], ["O", 0.8063, 0.1555, 0.8509], ["O", 0.0556, 0.3655, 0.7292], ["O", 0.7909, 0.5522, 0.5408], ["Y", 0.8727, 0.1254, 0.5445], ["O", 0.1008, 0.0823, 0.6445], ["O", 0.2874, 0.5977, 0.8366], ["O", 0.0834, 0.6034, 0.9956], ["O", 0.9006, 0.991, 0.49], ["O", 0.2533, 0.4458, 0.7655], ["O", 0.5475, 0.7916, 0.8687], ["Si", 0.9265, 0.7294, 0.6882], ["Si", 0.5672, 0.2798, 0.7795], ["Y", 0.3615, 0.3928, 0.5401], ["O", 0.2405, 0.3103, 0.588], ["O", 0.8696, 0.7273, 0.5893], ["Y", 0.7106, 0.7936, 0.576], ["O", 0.1728, 0.914, 0.6969], ["O", 0.1134, 0.6813, 0.8713], ["O", 0.969, 0.2247, 0.7811], ["O", 0.4657, 0.4981, 0.737], ["Y", 0.821, 0.5008, 0.8985], ["O", 0.1105, 0.6591, 0.5409], ["O", 0.0025, 0.7976, 0.6587], ["Y", 0.648, 0.1063, 0.8277], ["Y", 0.5909, 0.0972, 0.9277], ["O", 0.8151, 0.8834, 0.9424], ["Y", 0.8763, 0.2253, 0.9146], ["Y", 0.8543, 0.9891, 0.8819], ["Y", 0.7269, 0.0449, 0.6398], ["O", 0.8437, 0.3392, 0.7419], ["Si", 0.1385, 0.5573, 0.5142], ["O", 0.6733, 0.0116, 0.7766], ["Y", 0.7988, 0.8853, 0.7693], ["O", 0.4521, 0.9606, 0.5841], ["O", 0.872, 0.7343, 0.7942], ["Y", 0.8896, 0.3964, 0.5321], ["O", 0.4692, 0.3979, 0.673], ["O", 0.8223, 0.6642, 0.6719], ["O", 0.6303, 0.6399, 0.9796], ["O", 0.2503, 0.3465, 0.6693], ["O", 0.1429, 0.8707, 0.593], ["O", 0.1262, 0.319, 0.8967], ["O", 0.1067, 0.9173, 0.8112], ["O", 0.4987, 0.5956, 0.8082], ["O", 0.204, 0.5913, 0.4769], ["O", 0.8713, 0.822, 0.714], ["O", 0.6328, 0.1321, 0.481], ["Y", 0.5204, 0.9336, 0.7604], ["O", 0.4565, 0.9682, 0.6579], ["Y", 0.8131, 0.4972, 0.7138], ["O", 0.2466, 0.098, 0.8482], ["Y", 0.6984, 0.8111, 0.6845], ["O", 0.1184, 0.0625, 0.7426], ["Y", 0.2897, 0.3703, 0.9158], ["O", 0.294, 0.8034, 0.6421], ["O", 0.0485, 0.297, 0.6324], ["O", 0.8933, 0.9416, 0.8212], ["O", 0.3728, 0.1237, 0.6186], ["O", 0.6381, 0.6028, 0.4719], ["O", 0.8174, 0.7833, 0.5037], ["O", 0.6982, 0.9818, 0.6991], ["O", 0.8954, 0.02, 0.7454], ["Y", 0.1318, 0.6575, 0.9347], ["O", 0.8158, 0.5695, 0.836], ["Si", 0.2264, 0.011, 0.7235], ["Y", 0.4469, 0.8488, 0.5339], ["Y", 0.14, 0.9523, 0.5337], ["O", 0.4103, 0.737, 0.58], ["O", 0.2161, 0.6012, 0.7117], ["O", 0.2669, 0.097, 0.6923], ["O", 0.2296, 0.0628, 0.5666], ["O", 0.4843, 0.4873, 0.5072], ["Y", 0.3735, 0.3025, 0.6263], ["Y", 0.3472, 0.8594, 0.9227], ["Y", 0.1358, 0.2249, 0.6835], ["O", 0.6532, 0.869, 0.6269], ["O", 0.7635, 0.0937, 0.937], ["O", 0.4707, 0.264, 0.565], ["Si", 0.8362, 0.6118, 0.7924], ["O", 0.0103, 0.0398, 0.5657], ["O", 0.4944, 0.78, 0.9501], ["Y", 0.165, 0.7217, 0.6737], ["O", 0.1936, 0.4931, 0.9464], ["O", 0.5535, 0.3038, 0.7332], ["Y", 0.4654, 0.8043, 0.6349], ["Y", 0.7559, 0.1232, 0.7308], ["O", 0.7125, 0.3783, 0.8487], ["O", 0.4446, 0.7855, 0.7738], ["O", 0.9625, 0.2921, 0.9638], ["O", 0.9802, 0.2573, 0.5507], ["O", 0.887, 0.9801, 0.644], ["Y", 0.995, 0.9852, 0.6918], ["O", 0.5499, 0.2481, 0.952], ["O", 0.5631, 0.188, 0.8769], ["O", 0.9639, 0.4987, 0.5813], ["Y", 0.8181, 0.5557, 0.6109], ["Si", 0.8802, 0.7804, 0.9265], ["Y", 0.3914, 0.1925, 0.8566], ["Y", 0.9684, 0.8864, 0.6004], ["Y", 0.378, 0.4637, 0.8067], ["O", 0.9732, 0.7439, 0.956], ["O", 0.3168, 0.8436, 0.8601], ["Y", 0.0064, 0.0533, 0.7926], ["O", 0.0039, 0.4976, 0.9091], ["O", 0.9351, 0.8271, 0.8876], ["O", 0.4468, 0.008, 0.5043], ["Si", 0.9603, 0.2851, 0.7392], ["O", 0.2434, 0.9884, 0.9381], ["O", 0.3733, 0.3831, 0.9735], ["O", 0.1731, 0.6078, 0.6245], ["O", 0.9909, 0.8406, 0.5322], ["Y", 0.1629, 0.1233, 0.908], ["O", 0.5954, 0.759, 0.5315], ["Si", 0.548, 0.9207, 0.8671], ["Y", 0.1231, 0.4486, 0.6038], ["O", 0.1202, 0.0744, 0.4816], ["O", 0.5461, 0.7123, 0.6825], ["O", 0.7518, 0.1857, 0.6752], ["Y", 0.3793, 0.125, 0.5461], ["O", 0.6764, 0.409, 0.6011], ["O", 0.4954, 0.1865, 0.7976], ["Y", 0.6234, 0.6927, 0.9192], ["O", 0.1187, 0.4778, 0.8469], ["O", 0.3085, 0.2457, 0.5086], ["Y", 0.4119, 0.7285, 0.8305], ["Y", 0.6066, 0.3519, 0.9], ["Y", 0.0052, 0.4588, 0.9709], ["O", 0.626, 0.5363, 0.892], ["O", 0.9142, 0.5365, 0.7678], ["O", 0.8156, 0.9359, 0.5557], ["O", 0.1042, 0.6456, 0.8002], ["O", 0.4291, 0.4554, 0.5973], ["Si", 0.8791, 0.8902, 0.5177], ["O", 0.6453, 0.8099, 0.747], ["O", 0.4839, 0.9748, 0.9029], ["O", 0.2725, 0.8234, 0.5183], ["Si", 0.5393, 0.4172, 0.7116], ["O", 0.9604, 0.2006, 0.7028], ["O", 0.3168, 0.9777, 0.755], ["O", 0.7934, 0.174, 0.5978], ["Y", 0.092, 0.5364, 0.7508], ["O", 0.6887, 0.2342, 0.7833], ["O", 0.2594, 0.7414, 0.9489], ["O", 0.317, 0.2073, 0.912], ["O", 0.5791, 0.1112, 0.6135], ["O", 0.8696, 0.3804, 0.4699], ["Si", 0.1587, 0.6011, 0.8391], ["O", 0.8482, 0.5113, 0.9622], ["O", 0.3825, 0.3663, 0.861], ["O", 0.5008, 0.9651, 0.826], ["Y", 0.6176, 0.5832, 0.5345], ["Y", 0.2452, 0.9839, 0.6361], ["O", 0.8521, 0.4397, 0.6581], ["O", 0.7578, 0.3482, 0.9216], ["Y", 0.5612, 0.5073, 0.6298], ["Y", 0.6439, 0.5194, 0.8265], ["O", 0.0074, 0.6478, 0.708], ["O", 0.6519, 0.632, 0.5989], ["O", 0.1993, 0.4752, 0.5422], ["Y", 0.2678, 0.9567, 0.8173], ["O", 0.9395, 0.3552, 0.8649], ["O", 0.6669, 0.9719, 0.8719], ["Y", 0.9356, 0.6599, 0.537], ["O", 0.018, 0.5147, 0.5006], ["O", 0.9864, 0.0929, 0.8967], ["Y", 0.3088, 0.4649, 0.7081], ["Si", 0.4731, 0.0426, 0.6207], ["O", 0.1301, 0.1471, 0.9747], ["Y", 0.6442, 0.2569, 0.5754], ["O", 0.797, 0.6881, 0.9148]]}, "definitions": "The barrier for holes is the channel's valence edge less the insulator's, and that for electrons is the insulator's conduction edge less the channel's. By our own rule, the glass's valence edge passes over one filled level for every 20 anions, which in oxides usually puts it 0.2 to 0.7 eV under the highest, and with nitrogen can put it further. Its conduction edge passes over up to as many empty levels that are spread over fewer than ten atoms.", "notes_on_the_results": {"caveats": ["The channel has next to no gap in this calculation, and any that the real one has would lower the barrier for electrons."]}, "run_times": ["r²SCAN and HSE06 on the channel's crystal in our DFT code (8 atoms): 296 s on 16 vCPUs (Intel Xeon).", "melt, quench and vibrations of the glass with PET-MAD, 6 runs (104 atoms): 2,905 to 3,006 s each on 4 vCPUs (AMD EPYC).", "r²SCAN relaxation of the glass in our DFT code, 6 runs (104 atoms): 149 to 583 s each on 16 vCPUs (AMD EPYC, Intel Xeon).", "levels of the glass in our DFT code, once with HSE06 and twice with dielectric-dependent PBE0, 6 runs (104 atoms): 224 to 432 s each on 16 vCPUs (AMD EPYC, Intel Xeon).", "melt and quench of the insulator on the channel with PET-MAD, 10 runs (269 atoms): 813 to 1,860 s each on 16 vCPUs (AMD EPYC).", "r²SCAN relaxation of the stack in our DFT code, 10 runs (269 atoms): 345 to 575 s each on 16 vCPUs (AMD EPYC, Intel Xeon)."]}